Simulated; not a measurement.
{"formula": "MgZnSnF6", "space_group": "P312", "property": "large polarons", "method": {"name": "r²SCAN, by Fröhlich's model and Feynman's solution of it, from the band masses, the Born charges and the vibrations at Γ", "program": "dft", "known_error": "In our tests on six simple semiconductors and halides, the electrons' coupling lay within 20% of the value that follows from measurements in five (listed by Devreese, arXiv:cond-mat/0004497) and was half of it in CuCl (whose measured phonon we took from memory), and holes, edges of d or f bands and compounds of Pb, Bi or Po weren't tested."}, "notes": ["Spin–orbit coupling is left out. Where an edge is made of the levels of Sn, other than s levels, it can change that carrier's mass severalfold, and the other values change with the mass.", "Masses are in electron masses, at the polar phonons' energy from each band edge, and α is the Fröhlich coupling. The model leaves out short-range forces, which can trap a carrier whatever its α.", "Here k is in the reciprocal vectors of the cell that is given.", "The remaining notes are on the crystal's structure and ground state.", "The gap of a halide in r²SCAN is typically 25 to 35% too narrow, by our tests."], "caution": "Some of these results are doubtful; see the notes after them.", "values": {"electron_frohlich_coupling": 4.62, "electron_polaron_binding_meV": 220, "electron_polaron_mass_m_e": 2.0, "hole_frohlich_coupling": 6.47, "hole_polaron_binding_meV": null, "hole_polaron_mass_m_e": null, "mean_longitudinal_polar_phonon_meV": 44}, "structure": {"cell": {"a": 5.294, "c": 5.104}, "sites": [["Mg", "1a", 0, 0, 0], ["Zn", "1c", "1/3", "2/3", 0], ["Sn", "1f", "2/3", "1/3", 0.5], ["F", "6l", 0.0284, 0.3273, 0.2137]], "relaxed_in": "r²SCAN", "starting_structure": "a calculated one from the Alexandria database"}, "ground_state": {"method": "r²SCAN", "program": "dft", "energy_above_hull_meV_per_atom": 58, "magnetic_order": "none"}, "notes_on_the_results": {"notes": ["ε∞ is 2.66 and ε₀ is 20.5, and 1/ε∞ − 1/ε₀, as a mean over directions, is 0.326. The longitudinal polar modes that screen most lie between 21 and 64 meV.", "Electrons, at A: the conductivity mass is 0.62, and α uses ⟨√m⟩² = 0.62. Summed over the polar modes, α is 4.62, and with a mean phonon of 44 meV the length √(ħ/2mω) is 11.7 Å. The polaron is bound by 220 meV, and its mass is 2.0.", "Holes, at a point near k = (0.66, −0.33, 0.2): the conductivity mass is 1.2, and α uses ⟨√m⟩² = 1.2. Summed over the polar modes, α is 6.47, and with a mean phonon of 44 meV the length √(ħ/2mω) is 8.4 Å. The polaron is bound by 326 meV, and its mass is 12. The polaron's binding and mass count as no value, since so strongly coupled a carrier may well trap itself and hop, which a large polaron's model doesn't describe."]}, "run_times": {"this_property": ["r²SCAN DFPT Γ-point phonons, permittivity and Born charges with their ground state (9 atoms, 81 k-points, further k-points of its own for the field's response): 20 s on 16 vCPUs (AMD EPYC).", "r²SCAN single point with band energies, 3 runs (9 atoms, 81 k-points): from 6 s (bands at 1 k-point) to 24 s (bands at 196 k-points) on 4 vCPUs (AMD EPYC), summing to 41 s.", "Together these used 8.1 vCPU-minutes."]}}